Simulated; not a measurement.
{"formula": "Na4La3CeS8", "space_group": "R-3m", "property": "magnetic ground state among collinear orders", "method": {"name": "r²SCAN+rVV10", "program": "dft", "known_error": "On compounds of Ce, Yb and the actinides in our tests, it told rightly whether a magnet has a net moment or is an antiferromagnet in 29 of 41, and gave moments to 30 of 43 that have no magnetic order. Its competing phases and elements may have used any of our builds. Put on one zero, their energies agreed within 0.13 meV per atom in nine of ten, but about one magnetic run in fifty ended in another state."}, "notes": ["The moments are spins alone, and a site's is that within a sphere whose radius is about 0.4 of its atom's shortest bond.", "r²SCAN leaves the 4f electron of trivalent Ce at the Fermi level, which can make an insulator a metal. A partly filled 4f shell has several states in r²SCAN, and a calculation can end in one that is up to 0.1 eV per atom above the lowest.", "The moment on Ce is the spin alone, without the orbital moment, which opposes the spin and is usually larger."], "caution": "Some of these results are doubtful; see the notes after them.", "structure": {"cell": {"a": 8.39, "c": 19.649}, "sites": [["Na", "3a", 0, 0, 0], ["Na", "9e", 0.5, 0, 0], ["La", "9d", 0.5, 0, 0.5], ["Ce", "3b", 0, 0, 0.5], ["S", "6c", 0, 0, 0.2465], ["S", "18h", 0.1654, 0.8346, 0.5795]], "relaxed_in": "r²SCAN+rVV10", "starting_structure": "a calculated one from the Alexandria database"}, "values": {"magnetic_order": "ferromagnetic", "kind_of_order_is_decided_in_this_method": false, "net_moment_μB_per_formula_unit": 1.0, "magnetisation_T": 0.029, "site_moments_μB": {"Ce": 0.99}, "list_of_orders": [{"order": "spins opposed in 2/3 of the Ce–Ce pairs at 8.15 Å", "energy_meV_per_magnetic_atom": -0.1}, {"order": "spins opposed in 1/3 of the Ce–Ce pairs at 8.15 Å", "energy_meV_per_magnetic_atom": -0.1}, {"order": "spins opposed in all of the Ce–Ce pairs at 8.15 Å", "energy_meV_per_magnetic_atom": 0.0}, {"order": "parallel spins", "energy_meV_per_magnetic_atom": 0}]}, "ground_state": {"method": "r²SCAN+rVV10", "program": "dft", "energy_above_hull_meV_per_atom": 0}, "notes_on_the_results": {"notes": ["By their coarse meshes of k-points, the list's energies can be several meV off.", "The magnetic order is undecided, since the lowest states are too close to rank with confidence. One of them has opposed spins and no net moment, and the values are for another. The spins lie 8.1 Å or more apart and hardly couple, so they would be paramagnetic at all but the lowest temperatures.", "This is the lowest state found from five collinear starts. The list's distances and energies, per Ce, are from rougher runs with fewer k-points, on the structure relaxed from parallel spins. With the full k-points, and relaxed only where that promised a gain, the best other state lies within 0.1 meV per Ce of it. The list leaves out the state without moments, which lies at +667.", "Beside the open 4f shell of trivalent Ce, the gap in r²SCAN+rVV10 usually opens at the 4f levels, and one of this size was typically a third of HSE06's in our tests."]}}